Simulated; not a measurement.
{"formula": "SeF4", "space_group": "P2_12_12_1", "property": "refractive index and optical absorption", "method": {"name": "r²SCAN+rVV10 by independent particles, moved to HSE06's gap, without excitons, local fields, phonons or spin–orbit coupling", "program": "dft", "known_error": "In our tests on three crystals of molecules or rare-gas atoms the refractive index was 6 to 9% too high, partly because their relaxed cells are denser than the measured ones."}, "notes": ["The onsets rest on HSE06's gap, which is too narrow in such crystals, and leave out excitons, which lower a real edge and so take back much of that error, or reverse it. In our two tests, that gap lay 0.3 and 0.4 eV above the measured edge of absorption.", "Coordinates of k are in the reciprocal axes of the conventional cell.", "The remaining notes are on the crystal's structure and ground state.", "In a crystal of molecules, the gap in r²SCAN+rVV10 was typically 35 to 45% narrower than by G₀W₀ in our tests."], "structure": {"cell": {"a": 4.683, "b": 5.396, "c": 11.505}, "sites": [["Se", "4a", 0.1628, 0.0894, 0.125], ["F", "4a", 0.0266, 0.801, 0.1902], ["F", "4a", 0.0601, 0.9328, 0.72], ["F", "4a", 0.1417, 0.6502, 0.5603], ["F", "4a", 0.1822, 0.0932, 0.5225]], "relaxed_in": "r²SCAN+rVV10", "starting_structure": "a calculated one from the Materials Project"}, "values": {"refractive_index_at_long_wavelengths": 1.58, "electronic_permittivity": 2.51, "refractive_index_at_589_nm": 1.6, "refractive_index_at_589_nm_by_polarisation": {"along a": 1.54, "along b": 1.63, "along c": 1.64}, "birefringence_at_long_wavelengths": 0.09, "birefringence_at_589_nm": 0.098, "abbe_number": 44, "onset_of_direct_absorption_at_1_per_μm_eV": 6.43, "onset_above_band_gap_eV": 0.32, "onset_of_direct_absorption_at_10_per_μm_eV": 6.52, "direct_absorption_at_589_nm_per_μm": 0, "efficiency_of_an_ideal_solar_cell_0.5_μm_thick_by_direct_absorption_percent": 0.0}, "ground_state": {"method": "r²SCAN+rVV10", "program": "dft", "energy_above_hull_meV_per_atom": 0, "magnetic_order": "none"}, "notes_on_the_results": {"notes": ["Every transition is moved up by 1.15 eV, which makes the least direct gap 6.21 eV, as in HSE06. The band gap in HSE06 is 6.11 eV, and without phonons nothing is absorbed between the two.", "The transition across r²SCAN+rVV10's least direct gap, at a point near k = (0, 0.14, 0), is forbidden or nearly so: its Kane energy 2|p|²/m is under 0.01 eV. The first transition at that point whose mean Kane energy is 1 eV or more lies 0.59 eV higher.", "The polarisations' onsets lie close together: their spread, from where one reaches 1 per μm to where all do, is 0.05 eV.", "Up to 13 eV, the mean ε₂, smoothed by 0.1 eV, has 5 peaks, of which the lowest in energy and the most prominent are 3.3 at 7.2 eV, 2.8 at 8.5 eV, 4.1 at 9.6 eV and 1.9 at 12.5 eV."]}, "run_times": {"this_property": ["HSE06 single point with band energies (20 atoms, 18 k-points, bands at 8 k-points): 22 s on 16 vCPUs (Intel Xeon 6975P-C).", "r²SCAN+rVV10 single point with independent-particle optics (20 atoms, 60 k-points, 30-point k-mesh for the optics, 150 bands, k·p interpolation between the k-points): 68 s on 4 vCPUs (AMD EPYC).", "r²SCAN+rVV10 single point with independent-particle optics (20 atoms, 60 k-points, 1 k-point for the optics, 39 empty bands): 51 s on 4 vCPUs (AMD EPYC).", "Together these used 14 vCPU-minutes."]}}